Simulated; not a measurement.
{"formula": "Pd5Sn3", "space_group": "Cmmm", "property": "Mössbauer parameters", "of": {"nucleus": "119Sn"}, "method": {"name": "r²SCAN", "program": "dft", "known_error": "In our tests its isomer shifts missed 27 measured ones by 0.12 mm/s on average, and its splittings were typically a quarter off, and too large for tin(II)."}, "notes": ["The parameters are for atoms at rest. Velocities are for the γ ray of 23.87 keV. The splitting has the sign of eQVzz, for the excited level's tabulated quadrupole moment Q of −132 mb (Stone, IAEA, INDC(NDS)-0833, 2021). A site's number counts its element's sites in the structure's order.", "The isomer shift is against CaSnO₃ or SnO₂, from the density at the nucleus by a straight line that is fitted to the measured shifts of 27 sites. How well it ranks similar crystals hasn't been tested.", "Spin–orbit coupling is left out, which can move the gradients at and beside Sn. In our tests it moved some heavy elements' by next to nothing, and Bi's in Bi₂Se₃ by over half."], "caution": "The crystal's structure or ground state is in some doubt; see the notes after the results.", "values": {"sites": {"Sn1": {"isomer_shift_mm_per_s": 1.63, "quadrupole_splitting_mm_per_s": -1.09, "Vzz_1e21_V_per_m2": 13.1, "asymmetry": 0.19, "Vzz_axis": "along b"}, "Sn2": {"isomer_shift_mm_per_s": 1.64, "quadrupole_splitting_mm_per_s": -0.67, "Vzz_1e21_V_per_m2": 7.33, "asymmetry": 0.78, "Vzz_axis": "along b"}}, "mean_isomer_shift_mm_per_s": 1.64}, "structure": {"cell": {"a": 7.281, "b": 8.64, "c": 4.356}, "sites": [["Pd", "2a", 0, 0, 0], ["Pd", "4e", 0.25, 0.25, 0], ["Pd", "4h", 0.2964, 0, 0.5], ["Sn", "2b", 0.5, 0, 0], ["Sn", "4j", 0, 0.2024, 0.5]], "relaxed_in": "r²SCAN", "starting_structure": "a calculated one from the Alexandria database"}, "ground_state": {"method": "r²SCAN", "program": "dft", "energy_above_hull_meV_per_atom": 65, "magnetic_order": "none"}, "notes_on_the_results": {"notes": ["By Löwdin's projections, Sn1's valence shell holds 1.35 s and 2.67 p electrons, of which the p orbital along the axis of Vzz holds 0.80 electrons, and the two across it 0.94 each on average; Sn2's valence shell holds 1.38 s and 2.66 p electrons, of which the p orbital along the axis of Vzz holds 0.82 electrons, and the two across it 0.92 each on average. These counts move charge from anions to cations, so they compare only between sites with like neighbours, and to about 0.03 electron. In our tests an imbalance of under 0.2 electron followed the gradient poorly. In a few test crystals an s electron was worth about +3.6 mm/s of shift, and a p electron −0.4.", "The remaining notes are on the crystal's structure and ground state.", "The crystal lies 65 meV per atom above another structure of this formula, one built by analogy with a form of Pd₅Pb₃, in space group C2/c."]}, "run_times": {"this_property": ["r²SCAN single point with electric field gradients, 2 runs (8 atoms): 22 s (1,458 k-points) and 43 s (2,880 k-points) on 16 vCPUs (Intel Xeon).", "r²SCAN single point (8 atoms, 686 k-points): 54 s on 4 vCPUs (Intel Xeon).", "Together these used 21 vCPU-minutes."]}}